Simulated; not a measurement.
{"material": "amorphous SiO₂/largely crystalline HfO₂ with an oxide layer of 75% Ce and 25% Eu", "family": "dipole layers between amorphous silica and largely crystalline hafnia", "design": {"dopant": "Eu", "codopant": "Ce", "share": 75}, "added_cations_1e14_per_cm2": {"Ce": 5.44, "Eu": 1.81}, "method": "Learned potentials made this structure. NEP89 quenched the two films, and PET-MAD relaxed them, and then, with every mass set to 25 u, melted the middle of the stack at 5000 K, held it at 3200 K for 4.5 ps, cooled it to 1400 K in 9 ps and then to 100 K, and relaxed it. r²SCAN in VASP at 420 eV (PAW, Γ point, dipole correction) then relaxed it for up to 12 steps, towards 0.12 eV/Å. Atoms tagged 0 stayed where the potentials put them, and those tagged 2 moved as one body. A threshold shift is the vacuum step of a blank, which is the same stack with a layer of HfO₂, less this stack's. The learned potential is poor for open 4f shells, so it melted Y in place of Eu, and only the DFT relaxation tells the two apart. There Eu is trivalent, with its 4f electrons held in the core, so their levels are left out of the gap. Our DFT code has no PAW file of Eu, Gd or Yb with 4f in the core, so VASP calculated these cells. The undoped ones are our DFT code's.", "check_against_measurements": "This method missed its check: for six elements, differences between mean shifts were 0.32 V off, where 0.25 was allowed and predicting no change gives 0.44. That supports a large change's direction, and not its size. The other quantities are unchecked. No measured shift was compared for Ce. No measured shift was compared for Eu.", "limits": "There is no silicon channel, gate metal or fixed charge, and the layer was put at the interface by hand. The potentials have no explicit long-range electrostatics. PET-MAD's energies favour large dipoles more than r²SCAN's do, so it probably exaggerates differences between layers. The slab's free faces can set its gap. The melt's height is fixed by an assumed volume for each oxide, which the added thickness mostly repeats.", "note": "This is one small glass. Its step scatters from glass to glass by 0.6 to 1.2 V, depending on the layer, so only the mean of many is a prediction. A state's shares are of its weight inside VASP's PAW spheres, and another division would give other shares.", "zero_of_the_shifts": "The blank only adds HfO₂ to HfO₂, which should shift nothing, yet its vacuum step lies 0.26 ± 0.05 V from that of the stack with no layer, for an unknown cause. So the zero of these shifts is unsure by about that much, and those from the blank were mostly more negative than the measured ones.", "threshold_shift_of_all_cells_V": {"mean": -0.483, "standard_error": 0.062, "cells": 123, "mean_from_the_stack_with_no_layer": -0.203}, "r2SCAN": {"vacuum_step_hafnia_less_silica_eV": -1.348, "slab_gap_eV": 1.282, "highest_filled_state_shares": {"O": 0.94, "Si": 0.0, "Hf": 0.05, "Ce": 0.0, "Eu": 0.0}, "lowest_empty_state_shares": {"O": 0.01, "Si": 0.0, "Hf": 0.0, "Ce": 0.98, "Eu": 0.0}, "threshold_shift_V": 0.432, "largest_force_left_eV_per_angstrom": 0.13, "dopants": {"Ce": {"effective_coordination_number": 5.04, "oxygen_bond_angstrom": 2.251, "share_of_its_oxygens_on_Si": 0.29, "share_of_its_oxygens_on_Hf": 0.75}, "Eu": {"effective_coordination_number": 5.46, "oxygen_bond_angstrom": 2.335, "share_of_its_oxygens_on_Si": 0.36, "share_of_its_oxygens_on_Hf": 0.64}}, "Si_O_Si_bridges": 43, "oxygens_on_one_Si": 10, "O_O_bonds": 0}, "structure_from_the_learned_potentials": {"cell_angstrom": [10.5, 10.5, 30.0], "elements": "O O O O O O O O O O Si O O Si O Si O Si Si Si O O Si O Si Si O O O O O O O O O Si Si Si Si O O O O Si Si Si Si O O O O O O Si O Si Si Si O Si Si O O O Si O O O O O O O O O Hf O O Hf O O O O Hf Hf O Hf Hf O O O O O O O Hf Hf Hf O O O Hf O O O O Hf O O O O O Hf Hf O O O O Hf O O O Hf Hf O O Hf Hf O O O Hf O Hf O O Hf Hf O Hf O Hf O O O O Ce Eu O O O O O Ce O O O O O Ce O Ce O O Ce O Eu Ce", "tags": "11111101011001100110110011000111111010000000110010101101010001010100000021221212222211112112111112211221111222121222221121212211222221111121221111111111111111111111111", "positions_angstrom": [[3.441, 4.092, 12.718], [4.0, 6.39, 13.614], [0.024, 2.383, 11.376], [1.232, 0.398, 10.246], [9.885, 5.231, 11.478], [8.633, 5.946, 13.68], [4.453, 9.65, 7.045], [7.994, 2.808, 12.262], [8.537, 1.467, 6.597], [8.594, 7.307, 10.818], [4.445, 5.364, 12.454], [7.376, 3.233, 5.284], [0.946, 4.693, 7.286], [3.678, 2.495, 12.599], [5.857, 0.038, 10.809], [6.876, 3.673, 9.207], [5.668, 2.308, 6.809], [6.536, 3.225, 12.851], [1.363, 1.996, 10.534], [7.638, 4.477, 6.325], [7.569, 4.769, 10.207], [6.962, 2.129, 9.693], [7.037, 1.801, 6.069], [3.736, 7.984, 9.104], [8.222, 6.318, 15.215], [10.323, 10.248, 9.791], [4.227, 7.091, 6.698], [0.634, 2.072, 6.877], [2.06, 8.692, 7.179], [9.269, 9.901, 10.932], [5.975, 4.731, 12.602], [4.258, 5.882, 10.896], [0.662, 0.68, 16.156], [10.079, 3.689, 13.592], [0.859, 5.989, 13.684], [10.15, 5.696, 7.309], [8.795, 8.608, 11.804], [1.544, 3.213, 7.615], [5.978, 0.838, 9.456], [6.539, 0.26, 5.692], [0.088, 8.867, 9.011], [5.784, 6.479, 8.674], [7.687, 3.846, 7.823], [4.573, 2.698, 7.934], [5.876, 9.293, 11.844], [4.83, 7.047, 9.902], [0.469, 8.68, 7.429], [9.09, 5.178, 6.184], [5.6, 7.984, 10.944], [5.279, 3.87, 8.849], [6.79, 2.95, 20.479], [10.352, 9.984, 6.653], [2.73, 2.054, 11.39], [9.55, 2.41, 12.689], [9.738, 0.863, 8.784], [10.034, 5.278, 13.114], [5.798, 6.813, 7.067], [8.884, 5.776, 10.313], [4.536, 1.378, 8.89], [9.944, 0.983, 7.183], [3.575, 8.362, 7.515], [7.374, 9.05, 12.438], [6.461, 5.6, 6.238], [9.685, 1.102, 13.62], [6.073, 9.755, 6.908], [5.295, 2.236, 12.342], [9.519, 5.755, 8.802], [6.605, 8.215, 6.756], [3.15, 3.108, 7.274], [6.627, 10.364, 8.324], [1.504, 2.949, 9.202], [10.481, 7.232, 6.912], [4.595, 1.369, 22.899], [9.276, 9.671, 17.32], [1.093, 8.09, 24.289], [1.09, 9.344, 22.706], [4.126, 10.074, 18.776], [6.342, 5.505, 23.188], [7.655, 0.109, 15.399], [1.095, 6.618, 22.901], [6.341, 4.131, 24.659], [8.089, 9.346, 22.706], [9.842, 5.507, 23.188], [4.595, 2.838, 24.29], [4.972, 9.679, 13.085], [0.837, 3.667, 20.605], [7.976, 1.309, 20.507], [9.936, 5.246, 21.139], [8.092, 6.621, 22.898], [3.072, 1.588, 17.251], [6.404, 0.102, 21.02], [1.096, 4.093, 22.709], [9.926, 8.203, 19.812], [8.079, 0.988, 18.506], [10.29, 0.911, 17.95], [0.858, 9.294, 20.549], [4.658, 3.04, 17.416], [2.844, 1.691, 24.716], [2.842, 4.132, 24.667], [9.363, 2.934, 20.344], [8.109, 4.612, 20.498], [9.838, 1.692, 24.716], [2.844, 6.942, 24.716], [6.265, 5.318, 21.063], [8.465, 5.744, 18.738], [10.392, 4.888, 17.446], [2.75, 2.822, 20.832], [6.342, 9.382, 24.664], [8.093, 1.374, 22.89], [4.593, 6.62, 22.897], [3.083, 5.348, 21.035], [9.84, 0.256, 23.189], [4.68, 3.833, 20.616], [6.341, 6.94, 24.715], [9.842, 6.942, 24.714], [4.599, 9.345, 22.704], [4.59, 4.093, 22.708], [2.842, 0.256, 23.188], [1.969, 8.511, 15.417], [4.613, 2.235, 19.314], [1.092, 1.369, 22.906], [2.823, 1.279, 19.435], [4.594, 8.09, 24.288], [9.83, 0.258, 21.0], [2.843, 9.383, 24.657], [8.093, 2.84, 24.285], [6.964, 10.178, 17.19], [4.847, 7.177, 19.47], [8.093, 4.098, 22.703], [6.347, 1.689, 24.713], [8.092, 8.09, 24.29], [9.841, 4.134, 24.66], [6.345, 0.253, 23.188], [0.988, 2.138, 19.15], [2.767, 10.496, 21.049], [9.151, 7.732, 18.099], [2.864, 6.255, 19.247], [1.318, 10.18, 18.732], [1.093, 2.842, 24.293], [1.183, 4.535, 16.041], [2.844, 5.504, 23.193], [9.838, 9.383, 24.661], [3.695, 3.95, 15.958], [8.889, 7.699, 15.735], [6.442, 4.121, 17.358], [9.758, 9.707, 14.863], [1.986, 2.538, 15.578], [3.377, 1.726, 14.0], [7.06, 8.291, 18.022], [1.253, 4.879, 19.043], [5.996, 1.595, 16.773], [3.444, 6.968, 17.226], [2.998, 9.409, 16.906], [9.761, 2.811, 17.223], [9.806, 8.544, 13.072], [6.603, 2.794, 14.416], [0.293, 6.817, 17.421], [5.105, 9.704, 16.232], [7.79, 2.921, 16.267], [2.385, 7.97, 20.13], [5.836, 6.366, 17.63], [6.652, 6.375, 15.647], [8.832, 5.029, 16.056], [2.453, 6.229, 15.137], [4.315, 4.726, 18.758], [5.452, 0.637, 14.515], [4.665, 9.03, 20.475]]}, "structure_after_r2SCAN": {"cell_angstrom": [10.5, 10.5, 30.0], "elements": "O O O O O O O O O O Si O O Si O Si O Si Si Si O O Si O Si Si O O O O O O O O O Si Si Si Si O O O O Si Si Si Si O O O O O O Si O Si Si Si O Si Si O O O Si O O O O O O O O O Hf O O Hf O O O O Hf Hf O Hf Hf O O O O O O O Hf Hf Hf O O O Hf O O O O Hf O O O O O Hf Hf O O O O Hf O O O Hf Hf O O Hf Hf O O O Hf O Hf O O Hf Hf O Hf O Hf O O O O Ce Eu O O O O O Ce O O O O O Ce O Ce O O Ce O Eu Ce", "tags": "11111101011001100110110011000111111010000000110010101101010001010100000021221212222211112112111112211221111222121222221121212211222221111121221111111111111111111111111", "positions_angstrom": [[3.427, 4.151, 12.674], [4.032, 6.468, 13.528], [0.025, 2.417, 11.356], [1.207, 0.396, 10.281], [9.888, 5.225, 11.42], [8.663, 6.009, 13.6], [4.453, 9.65, 7.045], [8.001, 2.863, 12.227], [8.537, 1.467, 6.597], [8.565, 7.311, 10.817], [4.444, 5.41, 12.391], [7.376, 3.233, 5.284], [0.946, 4.693, 7.286], [3.667, 2.554, 12.553], [5.862, 0.028, 10.807], [6.876, 3.673, 9.207], [5.668, 2.308, 6.809], [6.538, 3.285, 12.798], [1.357, 2.0, 10.519], [7.638, 4.477, 6.325], [7.551, 4.784, 10.2], [6.96, 2.13, 9.7], [7.037, 1.801, 6.069], [3.736, 7.984, 9.104], [8.195, 6.406, 15.11], [10.308, 10.243, 9.792], [4.227, 7.091, 6.698], [0.634, 2.072, 6.877], [2.06, 8.692, 7.179], [9.221, 9.907, 10.908], [5.972, 4.784, 12.551], [4.226, 5.875, 10.837], [0.587, 0.762, 16.072], [10.109, 3.734, 13.564], [0.893, 6.05, 13.529], [10.15, 5.696, 7.309], [8.759, 8.619, 11.788], [1.544, 3.213, 7.615], [5.978, 0.838, 9.456], [6.539, 0.26, 5.692], [0.088, 8.867, 9.011], [5.784, 6.479, 8.674], [7.687, 3.846, 7.823], [4.573, 2.698, 7.934], [5.848, 9.267, 11.823], [4.825, 7.046, 9.88], [0.469, 8.68, 7.429], [9.09, 5.178, 6.184], [5.619, 7.953, 10.93], [5.279, 3.87, 8.849], [6.746, 3.116, 20.309], [10.352, 9.984, 6.653], [2.732, 2.081, 11.356], [9.549, 2.462, 12.652], [9.738, 0.863, 8.784], [10.052, 5.319, 13.038], [5.798, 6.813, 7.067], [8.862, 5.788, 10.289], [4.536, 1.378, 8.89], [9.944, 0.983, 7.183], [3.575, 8.362, 7.515], [7.345, 9.056, 12.448], [6.461, 5.6, 6.238], [9.678, 1.16, 13.59], [6.073, 9.755, 6.908], [5.29, 2.294, 12.297], [9.519, 5.755, 8.802], [6.605, 8.215, 6.756], [3.15, 3.108, 7.274], [6.627, 10.364, 8.324], [1.504, 2.949, 9.202], [10.481, 7.232, 6.912], [4.572, 1.548, 22.68], [9.265, 9.778, 17.27], [1.069, 8.27, 24.07], [1.067, 9.524, 22.486], [4.106, 10.271, 18.616], [6.318, 5.685, 22.969], [7.64, 0.166, 15.355], [1.072, 6.798, 22.682], [6.318, 4.31, 24.44], [8.065, 9.526, 22.487], [9.819, 5.687, 22.969], [4.571, 3.018, 24.071], [4.892, 9.634, 13.031], [0.801, 3.791, 20.441], [7.946, 1.49, 20.332], [9.916, 5.386, 20.931], [8.068, 6.801, 22.679], [2.992, 1.803, 17.114], [6.374, 0.27, 20.8], [1.072, 4.272, 22.49], [9.899, 8.336, 19.737], [8.054, 1.182, 18.326], [10.246, 1.048, 17.868], [0.844, 9.452, 20.371], [4.571, 3.204, 17.221], [2.821, 1.87, 24.497], [2.818, 4.311, 24.448], [9.314, 3.09, 20.146], [8.08, 4.757, 20.335], [9.814, 1.872, 24.497], [2.821, 7.122, 24.497], [6.241, 5.501, 20.838], [8.502, 5.845, 18.56], [10.329, 5.061, 17.359], [2.741, 3.011, 20.642], [6.318, 9.562, 24.445], [8.069, 1.553, 22.671], [4.569, 6.8, 22.678], [3.068, 5.558, 20.829], [9.816, 0.436, 22.97], [4.658, 4.016, 20.416], [6.318, 7.119, 24.496], [9.819, 7.121, 24.495], [4.575, 9.525, 22.484], [4.566, 4.273, 22.488], [2.818, 0.436, 22.969], [1.847, 8.651, 15.355], [4.586, 2.432, 19.114], [1.068, 1.548, 22.686], [2.811, 1.466, 19.27], [4.57, 8.27, 24.069], [9.803, 0.428, 20.76], [2.819, 9.563, 24.438], [8.069, 3.02, 24.066], [6.912, 10.289, 17.113], [4.76, 7.349, 19.22], [8.069, 4.278, 22.484], [6.324, 1.869, 24.494], [8.068, 8.27, 24.07], [9.817, 4.313, 24.441], [6.321, 0.433, 22.969], [0.947, 2.243, 19.056], [2.762, 10.653, 20.859], [9.132, 7.867, 18.032], [2.785, 6.383, 19.047], [1.314, 10.34, 18.572], [1.069, 3.021, 24.074], [1.105, 4.767, 15.924], [2.82, 5.683, 22.974], [9.814, 9.563, 24.442], [3.602, 4.172, 15.792], [8.882, 7.758, 15.687], [6.366, 4.282, 17.206], [9.782, 9.764, 14.829], [1.782, 2.684, 15.422], [3.34, 1.806, 13.957], [7.042, 8.4, 17.929], [1.243, 4.959, 18.873], [5.933, 1.715, 16.679], [3.4, 7.097, 17.031], [2.908, 9.476, 16.846], [9.806, 2.951, 17.086], [9.792, 8.579, 13.046], [6.617, 2.873, 14.367], [0.297, 6.972, 17.394], [5.09, 9.756, 16.194], [7.75, 3.025, 16.241], [2.339, 8.149, 19.838], [5.762, 6.54, 17.436], [6.606, 6.529, 15.457], [8.751, 5.104, 15.969], [2.455, 6.298, 15.004], [4.246, 4.895, 18.551], [5.44, 0.667, 14.418], [4.646, 9.188, 20.297]]}, "run_times": ["melt and quench of 2 cells with the learned potential PET-MAD, 64 runs (167 atoms): 2,068 to 5,262 s each on 4 vCPUs (AMD EPYC, Intel Xeon).", "r²SCAN relaxation in VASP, 128 runs (167 atoms): 1,281 to 13,931 s each on 16 vCPUs (AMD EPYC, Intel Xeon).", "HSE06 single point in VASP, 4 runs (167 atoms): 1,666 to 3,541 s each on 16 vCPUs (AMD EPYC, Intel Xeon)."]}